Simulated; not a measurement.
{"formula": "YbRhO3", "space_group": "Cmcm", "property": "plasma frequency and Fermi velocity", "method": {"name": "r²SCAN", "program": "The DFT code and BoltzTraP2 26.3.1", "known_error": "In our tests on 28 metals, its plasma frequencies missed the measured ones by 13% in the median and were mostly too high, most of all in the magnets Fe and FeSn, at 1.7 and 2.6 times the measured."}, "notes": ["BoltzTraP2 interpolated the bands from 420 irreducible k-points. The sums over the Fermi surface are at 300 K, without spin–orbit coupling. The plasma frequency is Drude's, unscreened. All electrons are taken to have one mean free path λ, which isn't calculated. Correlations that make electrons heavier are left out.", "These are the figures of the magnetic order that is given, and can change much with that order.", "The remaining notes are on the crystal's structure and ground state.", "r²SCAN binds trivalent Yb too weakly, by about 0.6 eV for each Yb atom beyond its usual error, and divalent YbCl₂ by 0.4, in our tests against measurement. It also puts Yb's filled 4f levels too high, which narrows the gap of a compound of divalent Yb or closes it.", "r²SCAN can give a metal moments that are too large, or that the real one lacks, and can choose the wrong order."], "caution": "Some of these results are doubtful; see the notes after them.", "structure": {"cell": {"a": 3.166, "b": 9.566, "c": 7.209}, "sites": [["Yb", "4c", 0, 0.2492, 0.25], ["Rh", "4a", 0, 0, 0], ["O", "4c", 0, 0.9088, 0.25], ["O", "8f", 0, 0.3646, 0.5515]], "relaxed_in": "r²SCAN", "starting_structure": "a calculated one from the Open Quantum Materials Database"}, "values": {"plasma_frequency_eV": 0.43, "rms_fermi_velocity_1e5_m_per_s": 0.45, "resistivity_times_mean_free_path_1e-16_ohm_m2": 150, "lowest_plasma_frequency_eV": 0.15, "highest_plasma_frequency_eV": 0.59, "resistivity_times_mean_free_path_along_best_axis_1e-16_ohm_m2": 93.0, "resistivity_times_mean_free_path_along_worst_axis_1e-16_ohm_m2": null}, "ground_state": {"method": "r²SCAN", "program": "dft", "energy_above_hull_meV_per_atom": 23, "magnetic_order": "antiferromagnetic", "kind_of_order_is_decided_in_this_method": false}, "notes_on_the_results": {"notes": ["The plasma frequency is 0.59 eV along c, 0.43 along a and 0.15 along b, with a root mean square of 0.43. On their own k-mesh, these sums have 0.38 states per eV and atom at the Fermi level.", "The resistivity times λ is 93.0 × 10⁻¹⁶ Ω m² along c, 122 along a and 1000 along b, with a harmonic mean of 150. A product of over 999 isn't given as a value, since it is only rough, and the k-mesh's noise can make it far too low.", "A plasma frequency under 0.2 eV may be mostly the k-mesh's noise.", "The remaining notes are on the crystal's structure and ground state.", "The crystal lies 23 meV per atom above another structure of this formula, one built by analogy with a form of TmRhO₃, in space group Pnma.", "The magnetic order is undecided, since the states that were compared may fill their orbitals differently.", "With an open 4f shell on Yb, the crystal may really have a gap: in our tests r²SCAN left none in NaYbS₂, to which HSE06 gave 2.2 eV."]}, "run_times": {"this_property": ["r²SCAN single point with band energies, 6 runs (20 atoms, 432 k-points, spin-polarised): from 56 s (bands at 320 k-points) to 2.6 min (bands at 210 k-points) on 16 vCPUs, summing to 9.1 min.", "BoltzTraP2, band interpolation and Boltzmann transport, 3 runs (20 atoms, 16 bands): from 4 s (72 irreducible k-points) to 6 s (420 irreducible k-points) on 4 vCPUs (AMD EPYC), summing to 15 s.", "Together these used 2.4 vCPU-hours."]}}